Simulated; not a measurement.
{"formula": "Ba2NiAu", "space_group": "Amm2", "property": "Mössbauer parameters", "of": {"nucleus": "197Au"}, "method": {"name": "r²SCAN", "program": "dft", "known_error": "Those of linear gold(I) were 11 to 38% too small, and those of square-planar gold(III) up to 1.9 mm/s off, most of all where the measured one is near zero."}, "notes": ["Spin–orbit coupling is left out, which can move the gradients at and beside Au. In our tests it moved some heavy elements' by next to nothing, and Bi's in Bi₂Se₃ by over half.", "Where the asymmetry is near 1, the signs and Vzz's axis say little.", "The line was fitted to shifts from −1.47 to +2.45 mm/s, so one outside that range may be further off."], "values": {"sites": {"Au": {"isomer_shift_mm_per_s": null, "quadrupole_splitting_mm_per_s": 2.43, "Vzz_1e21_V_per_m2": 20.4, "asymmetry": 0.88, "Vzz_axis": "along b"}}}, "structure": {"cell": {"a": 4.614, "b": 4.573, "c": 11.992}, "sites": [["Ba", "2a", 0, 0, 0], ["Ba", "2b", 0.5, 0, 0.2779], ["Ni", "2a", 0, 0, 0.685], ["Au", "2b", 0.5, 0, 0.5786]], "relaxed_in": "r²SCAN", "starting_structure": "a calculated one from the Alexandria database"}, "ground_state": {"method": "r²SCAN", "program": "dft", "energy_above_hull_meV_per_atom": 113, "magnetic_order": "none"}, "notes_on_the_results": {"notes": ["The parameters are for atoms at rest. Velocities are for the γ ray of 77.3 keV. The splitting has the sign of eQVzz, for the ground level's tabulated quadrupole moment Q of +547 mb (Stone, IAEA, INDC(NDS)-0833, 2021).", "At Au the isomer shift comes out as +6.95 mm/s.", "By Löwdin's projections in the DFT code, Au's d orbitals hold 9.68 electrons, and dxy + dx²−y² − (dxz + dyz)/2 − dz² is 0.00, with z along the axis of Vzz. These counts move charge from anions to cations, so they compare only between sites with like neighbours, and to about 0.03 electron. A positive imbalance makes Vzz more positive, but uneven p orbitals, which aren't counted, often outweigh it.", "The isomer shift is against a source in Pt, from the density at the nucleus by a straight line that is fitted to the measured shifts of 12 sites. It misses those by nearly a fifth of their range, so the shift isn't given as a value."]}, "run_times": {"this_property": ["r²SCAN single point with electric field gradients (4 atoms, 8,400 k-points): 1.9 min on 16 vCPUs (Intel Xeon).", "r²SCAN single point with electric field gradients on a coarser k-mesh as a check (4 atoms, 3,240 k-points): 2.9 min on 4 vCPUs (Intel Xeon).", "r²SCAN single point (4 atoms, 1,600 k-points): 45 s on 4 vCPUs (AMD EPYC).", "Together these used 44 vCPU-minutes."]}}